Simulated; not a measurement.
{"formula": "SrCa(CO3)2", "space_group": "Pmc2_1", "property": "point defect", "of": {"defect": "interstitial Sr"}, "method": {"name": "r²SCAN supercell at one k-point, searched from several starting structures in PBEsol, corrected for its size, and set against HSE06's band edges", "program": "VASP 6.6.1, with our DFT code for the band edges and the permittivity, and pydefect 0.10.1 for the correction", "known_error": "This sort of defect wasn't checked systematically, but donors' levels deeper than 0.1 eV were 0.4 eV from measured ones on average, and anion vacancies' 0.6 eV; formation energies were 0.5 eV off for Schottky and Frenkel pairs, nearly all in halides, and a like calculation of neutral oxygen vacancies was 0.8 eV off."}, "notes": ["Charges from +2 to −4 were calculated, in a supercell of 80 atoms whose images lie 10.5 Å apart. There, at one mean-value k-point, away from Γ, VASP relaxed 15 defect structures with PBEsol, and then, with r²SCAN, the best at each charge that the defect held. A relaxation stops, often at its first step in the second functional, once it is predicted to gain under 4 meV more in the first or 8 meV in the second, and that gain is counted. One that runs out of steps may have up to 50 meV left. The size correction (after Kumagai and Oba) uses a static permittivity of 6.3 to 9.4 by axis.", "Only its likeliest places were calculated, so a lower one may have been missed. Only the nearest neighbours are listed, so longer bonds may be left out. HSE06 often makes so wide a gap too narrow, by a few tenths of an eV or, in the widest, by over 2 eV, so levels may lie further from one edge or both than is given, and one just inside the true gap may be missed. The edges' error also passes into the formation energies of charged states, and of those with a shallow or localised carrier.", "The remaining notes are on the crystal's structure and ground state.", "The gap in r²SCAN is typically 20 to 30% too narrow, by our tests."], "caution": "Some of these results are doubtful; see the notes after them.", "values": {"host_band_gap_eV": 6.79, "stable_charges": [2, 1, 0], "further_charges_may_be_stable": true, "transition_levels": [{"charges": "+2/+1", "above_valence_band_eV": 4.02, "below_conduction_band_eV": 2.76}, {"charges": "+1/0", "above_valence_band_eV": 4.61, "below_conduction_band_eV": 2.17}], "formation_energy_with_fermi_level_at_valence_band_top_eV": {"+2": -2.71, "+1": 1.31, "0": 5.92}, "formation_energy_with_fermi_level_in_mid_gap_eV": 4.08, "growth_for_these_energies": {"favours_the_defect": "most", "chemical_potentials_from_elements_at_0_K_eV": {"Sr": -3.72}, "in_equilibrium_with": ["elemental C", "solid CaCO₃ from the Materials Project", "solid SrCO₃ from the Materials Project", "solid CaO from the Materials Project"]}, "opposite_growth": {"chemical_potentials_from_elements_at_0_K_eV": {"Sr": -7.12}, "in_equilibrium_with": ["O₂ gas at 1000 K and 1 bar", "solid SrCO₃ from the Materials Project", "solid CO₂ from the Materials Project"], "adds_to_formation_energy_eV": 3.4}, "unpaired_electrons": {"+2": 0, "+1": 1, "0": 0}, "capture_of_a_carrier": {"charge_before": 1, "captures": "hole", "zero_phonon_line_eV": 4.02, "relaxation_energy_eV": 2.26, "mean_phonon_energy_meV": 98, "huang_rhys_factor": 23.0, "classical_barrier_to_nonradiative_capture_eV": 0.34, "emission_peak_if_radiative_eV": 1.76, "emission_width_at_300_K_eV": 1.14}}, "structure": {"cell": {"a": 5.246, "b": 6.393, "c": 7.343}, "sites": [["Sr", "2a", 0, 0.1115, 0], ["Ca", "2b", 0.5, 0.4823, 0.2947], ["C", "2a", 0, 0.4139, 0.5835], ["C", "2b", 0.5, 0.0383, 0.3222], ["O", "2a", 0, 0.2436, 0.6702], ["O", "2b", 0.5, 0.1504, 0.881], ["O", "4c", 0.211, 0.4923, 0.041], ["O", "4c", 0.2884, 0.1372, 0.2967]], "relaxed_in": "r²SCAN", "starting_structure": "a calculated one from the Materials Project"}, "ground_state": {"method": "r²SCAN", "program": "our DFT code", "energy_above_hull_meV_per_atom": 3, "magnetic_order": "none"}, "notes_on_the_results": {"notes": ["Aligned by the mean electrostatic potential, HSE06's valence-band top lies 0.88 eV below r²SCAN's, and its conduction-band bottom 0.43 eV above r²SCAN's, whose gap is 5.48 eV with the supercell's settings. Unless it is said below, a deep level stays put while those edges move, so its depth changes by that edge's shift.", "At a charge of +2, it has 4 C at 2.44 to 2.93 Å, 10 O at 2.48 to 2.87 Å and 1 Ca at 3.09 Å. At a charge of +1, with one unpaired electron and 56% of the atoms' spin on one C, it has 10 O at 2.46 to 2.91 Å and 4 C at 2.52 to 2.95 Å. At a charge of 0, it has 8 O at 2.35 to 2.62 Å and 2 C at 2.57 to 2.62 Å. At a charge of −1, with one unpaired electron and 52% of the atoms' spin on one C, it has 10 O at 2.39 to 2.75 Å and 2 C at 2.58 to 2.67 Å. At a charge of −2, it has 10 O at 2.39 to 2.82 Å and 2 C at 2.65 to 2.70 Å.", "At a charge of −4 it or the atoms near it can rearrange, but the best such structure that was found misses being stable by 0.14 eV where it comes nearest: it has 10 O at 2.41 to 2.90 Å and 2 C at 2.67 to 2.75 Å.", "These energies put the crystal 3 meV per atom above its competing phases of other formulas, which is within the functional's error, so it is taken as level with them, which narrows the chemical potentials' range or fixes them. From its element at 0 K, whatever else that would form, it costs 3.72 eV less.", "At a charge of +1 the defect can capture a hole from the valence-band top, which frees 4.02 eV. The atoms then move, by 3.0 amu^½ Å in mass-weighted distance, and give 2.26 eV to phonons, so the emission peaks at 1.76 eV. Of that relaxation, 0.47 eV is the correction for the cell's size, mostly for the ions' polarisation beyond it. The motion and its forces are only those within the cell. By the forces that set off that motion, the phonons' mean energy is 98 meV, and so the Huang–Rhys factor is 23. That makes the band 1.11 eV wide at half its height in the cold, and 1.14 eV at 300 K. The two states' parabolas cross 0.34 eV up, which is the classical barrier to capture without light. Any error in HSE06's gap passes into these energies. Stiff modes rule the phonons' mean energy, so the Huang–Rhys factor is a lower bound. The hole is taken from its band's edge, though by this method it first traps itself in this crystal, by 0.97 eV, which would lower the zero-phonon line by as much. In our tests in GaN, this method's emission peaks were 0.15 to 0.9 eV too low.", "At a charge of −4 at least one starting structure didn't settle, or rearranged the whole cell, and is left out. At a charge of −1 or −2 or −3 the defect has more electrons than its kind usually holds. The extra electrons may be trapped on the host's atoms beside it, and no run shows whether they would be lower if trapped far away.", "At a charge of −1, but for the move of the conduction-band bottom to HSE06's, electrons are bound hardly more deeply than in the perfect crystal, if at all, and may lie on the host. So that charge isn't counted. Whether a charge more negative than 0 is stable isn't known, since that turns on an energy that this method can't give.", "These numbers aren't settled, and are only for information. With the Fermi level at the valence-band top, the formation energy came out at 11.32 eV at a charge of −1, 17.08 eV at −2, 23.54 eV at −3 and 30.46 eV at −4. Counted from the valence-band top, the runs put the level (0/−1) at 5.39 eV, the level (−1/−2) at 5.76 eV and the level (−2/−3) at 6.46 eV.", "O₂ is taken as no richer than at 1000 K and 1 bar, and all else is at 0 K. With the Fermi level less than 1.35 eV above the valence-band top its energy is below zero, so it would form until it had pushed the Fermi level back."]}, "run_times": {"this_property": ["Our DFT code, r²SCAN single point (20 atoms, 54 k-points): 20 s on 4 vCPUs (AMD EPYC).", "Our DFT code, HSE06 single point with band energies (20 atoms, 24 k-points, bands at 2 k-points): 55 s on 16 vCPUs (AMD EPYC).", "Our DFT code, r²SCAN single point with band energies (20 atoms, 72 k-points, bands at 4 k-points): 20 s on 4 vCPUs (AMD EPYC).", "Our DFT code, r²SCAN DFPT Γ-point phonons, permittivity and Born charges with their ground state (20 atoms, 54 k-points, further k-points of its own for the field's response): 51 s on 16 vCPUs (AMD EPYC).", "pydefect, finite-size charge corrections, 21 runs: 2 to 3 s each on 4 vCPUs (AMD EPYC), summing to 49 s.", "Its runs, timed or not, include those on the perfect crystal, and any on an element, but not those behind its hull of competing phases."]}}